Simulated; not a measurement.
{"formula": "VCoPt3", "space_group": "C2/c", "property": "relaxed structure and formation energy", "method": {"name": "r²SCAN", "program": "our DFT code", "known_error": "On magnetic metals in our tests, it missed measured formation enthalpies by 0.08 eV per atom and volumes by 2% on average. Its competing phases and elements may have used any of our builds. Put on one zero, their energies agreed within 0.13 meV per atom in nine of ten, but about one magnetic run in fifty ended in another state."}, "notes": ["A learned potential took the relaxation's first steps, and DFT finished it. No distortion of lower symmetry was looked for, except any that an order of spins or orbitals brings, so the crystal may be unstable against one.", "The values with spin–orbit coupling rest on a further run, with no atom moved and the spins started along c. All the others leave it out. In our tests on six compounds, our DFT code and VASP differed by 0.01 eV per atom on average in the coupling's effect on the formation energy.", "The hull is built from a list of measured and predicted phases of these elements, in the same method. Most of those were relaxed by a learned potential and then loosely by DFT, which in a few left the potential's cell as it was.", "In our tests the cohesive energies of 22 transition metals missed by 0.4 eV per atom on average, and a compound carries its elements' errors in proportion.", "The states at the Fermi level are averaged over about 0.1 eV.", "A label such as Pt1 counts that element's sites, in the structure's order.", "The formation energy is relative to bcc V, ferromagnetic fcc Co (lower in r²SCAN than its usual form) and fcc Pt.", "Our list of phases has no other structure of this formula, so none was compared.", "r²SCAN puts the magnetic metals Cr, Fe and Co too low in energy beside many of their compounds, so one that has been made can seem unstable, most of all where that element is among its competing phases. In our tests, the formation energies of CoSb, Co₂P, Zr₂Co, HfCo₂, FeGe, FeSi and Cr₃Si lay about 0.1 to 0.2 eV per atom above measured ones, but those of Pt's alloys with Cr or Fe (CrPt₃, FePt, FePt₃ and Fe₃Pt) lay about as far below.", "r²SCAN can give a metal moments that are too large, or that the real one lacks, and can choose the wrong order."], "values": {"formation_energy_eV_per_atom": -0.39, "energy_above_hull_meV_per_atom": 44, "cohesive_energy_eV_per_atom": 5.68, "band_gap_eV": 0.0, "states_at_fermi_level_per_eV_per_atom": 0.71, "unenhanced_sommerfeld_coefficient_mJ_per_K2_per_mol_of_atoms": 1.68, "density_g_per_cm3": 16.33, "volume_Å3_per_atom": 14.14, "magnetic_order": "antiferromagnetic", "kind_of_order_is_decided_in_this_method": true, "net_moment_μB_per_formula_unit": 0.0, "formation_energy_with_spin_orbit_eV_per_atom": -0.378, "band_gap_with_spin_orbit_eV": 0.0, "states_at_fermi_level_with_spin_orbit_per_eV_per_atom": 0.72, "dimensions_of_bonding": 3, "is_polar": false, "nearest_neighbours_Å": {"V–Pt": 2.64, "Co–Pt": 2.65, "Pt–Pt": 2.67}, "neighbours": {"V": "9 Pt (4 at 2.64, 4 at 2.72 and 1 at 2.82 Å) and 3 Co (2 at 2.71 and 1 at 2.81 Å) [cuboctahedron]", "Co": "9 Pt at 2.65 to 2.87 Å and 3 V (2 at 2.71 and 1 at 2.81 Å) [cuboctahedron]", "Pt1": "2 V at 2.64 Å, 3 Co (2 at 2.65 and 1 at 2.87 Å) and 7 Pt (1 at 2.67, 2 at 2.71 and 4 at 2.80 Å) [cuboctahedron]", "Pt2": "4 Pt (1 at 2.67, 1 at 2.70 and 2 at 2.71 Å), 4 Co (2 at 2.69 and 2 at 2.71 Å) and 4 V at 2.72 Å [cuboctahedron]", "Pt3": "3 V (2 at 2.64 and 1 at 2.82 Å), 2 Co at 2.66 Å and 7 Pt at 2.70 to 2.80 Å [cuboctahedron]"}, "shortest_distances_of_other_pairs_Å": {"Co–Co": 3.88, "V–V": 3.93}, "lowest_mixture_of_other_formulas": [{"formula": "VPt3", "space_group": "Pm-3m", "share_of_atoms": 0.533, "formation_energy_eV_per_atom": -0.524, "structure_is_from": "the Materials Project"}, {"formula": "Co3Pt", "space_group": "P6_3/mmc", "share_of_atoms": 0.267, "formation_energy_eV_per_atom": -0.117, "structure_is_from": "the Materials Project"}, {"formula": "VPt2", "space_group": "Immm", "share_of_atoms": 0.2, "formation_energy_eV_per_atom": -0.615, "structure_is_from": "the Materials Project"}], "energy_above_that_mixture_meV_per_atom": 44}, "structure": {"cell": {"a": 4.639, "b": 13.871, "c": 4.628, "beta": 108.32}, "sites": [["V", "4e", 0, 0.1474, 0.25], ["Co", "4e", 0, 0.35, 0.25], ["Pt", "4e", 0, 0.5571, 0.25], ["Pt", "4e", 0, 0.7496, 0.25], ["Pt", "4e", 0, 0.9441, 0.25]], "relaxed_in": "r²SCAN", "before_relaxation": {"source": "a calculated one from the Alexandria database", "space_group": "C2/c", "cell": {"a": 4.671, "b": 13.823, "c": 4.659, "beta": 108.57}, "sites": [["V", "4e", 0, 0.1491, 0.25], ["Co", "4e", 0, 0.3492, 0.25], ["Pt", "4e", 0, 0.5559, 0.25], ["Pt", "4e", 0, 0.7489, 0.25], ["Pt", "4e", 0, 0.9437, 0.25]]}}, "run_times": {"relaxation_and_ground_state": ["The learned potential PET-OMat, first guess at the structure, which DFT may not use (10 atoms): 13 s on 4 vCPUs (AMD EPYC).", "Our DFT code, r²SCAN single point, 2 runs (10 atoms, 60 k-points, spin-polarised): 50 to 70 s each on 4 vCPUs.", "Our DFT code, r²SCAN single point (10 atoms, 360 k-points, spin-polarised, light settings): 43 s on 16 vCPUs (AMD EPYC).", "Our DFT code, r²SCAN relaxation, 3 runs (spin-polarised): from 27 s (10 atoms, 280 k-points, 5 steps) to 46 s (20 atoms, 144 k-points, 6 steps) on 16 vCPUs, summing to 1.7 min.", "Our DFT code, r²SCAN single point (10 atoms, 360 k-points, light settings): 17 s on 4 vCPUs (AMD EPYC).", "Our DFT code, r²SCAN single point, 19 runs (spin-polarised): from 15 s (10 atoms, 384 k-points, light settings) to 1.9 min (40 atoms, 96 k-points, light settings) on 16 vCPUs, summing to 14 min.", "Our DFT code, r²SCAN single point with band energies, 2 runs (20 atoms, 378 k-points, spin-polarised): 2.2 min (bands at 214 k-points) and 2.7 min (bands at 213 k-points) on 16 vCPUs.", "Our DFT code, r²SCAN single point with density of states (20 atoms, 72 k-points, 576-point k-mesh for the density of states, spin-polarised): 56 s on 16 vCPUs (AMD EPYC).", "Our DFT code, r²SCAN+SOC single point with density of states (20 atoms, 72 k-points, 576-point k-mesh for the density of states): 5.1 min on 16 vCPUs (Intel Xeon).", "Together these used 7.4 vCPU-hours."]}}